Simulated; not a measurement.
{"formula": "Ga2O3", "space_group": "C2/m", "property": "point defect", "of": {"defect": "interstitial B"}, "method": {"name": "DD-RSH-CAM supercell at one k-point, with the atoms relaxed from where r²SCAN left them after a search in PBEsol, and corrected for its size, with r²SCAN's changes of energy in a larger supercell of 160 atoms", "program": "VASP 6.6.1, with our DFT code for the band gap and the permittivities, and pydefect 0.10.1 for the correction", "known_error": "This sort of defect wasn't checked systematically, but donors' levels deeper than 0.1 eV were 0.4 eV from measured ones on average, and anion vacancies' 0.2 eV; those tests had no larger supercell and no relaxation in the hybrid. This method failed a later check on impurities of many sorts, though it would have passed without the cases in Ge. It missed 6 of 24 measured levels, and we allowed at most a fifth. With each missed one put at a band edge, it was off by 19% of the gap on average, and a guess of mid-gap by 28%. That leaves out 82 more, which it hadn't settled or hadn't been run for. Of the 17 in hosts other than Ge it missed 3, and was off by 14%, against that guess's 25%."}, "notes": ["Charges from +3 to +1 were calculated, in a supercell of 80 atoms whose images lie 9.5 Å apart. There, at one mean-value k-point, away from Γ, VASP relaxed 21 defect structures with PBEsol, and then, with r²SCAN, the best at each charge that the defect held. A relaxation stops, often at its first step in the second functional, once it is predicted to gain under 4 meV more in the first or 8 meV in the second, and that gain is counted. One that runs out of steps may have up to 50 meV left. The size correction (after Kumagai and Oba) uses a static permittivity of 10.0 to 12.4 by axis.", "Only its likeliest places were calculated, so a lower one may have been missed. Only the nearest neighbours are listed, so longer bonds may be left out.", "In our tests on nine oxides of Zn, Cd or main-group metals, DD-RSH-CAM's gap was always wider than the measured one, by 0.7 eV on average. So this gap may be too wide, and levels may lie nearer one edge or both than is given.", "The remaining notes are on the crystal's structure and ground state.", "The gap in r²SCAN is typically 20 to 30% too narrow, by our tests."], "caution": "Some of these results are doubtful; see the notes after them.", "values": {"host_band_gap_eV": 5.73, "stable_charges": null, "transition_levels": [{"charges": "+3/+1", "above_valence_band_eV": null, "below_conduction_band_eV": null}, {"charges": "+1/0", "above_valence_band_eV": null, "below_conduction_band_eV": null}]}, "structure": {"cell": {"a": 12.255, "b": 3.039, "c": 5.808, "beta": 103.81}, "sites": [["Ga", "4i", 0.0905, 0, 0.2948], ["Ga", "4i", 0.3413, 0, 0.1855], ["O", "4i", 0.1642, 0, 0.6092], ["O", "4i", 0.1733, 0, 0.0635], ["O", "4i", 0.4963, 0, 0.7562]], "relaxed_in": "r²SCAN", "starting_structure": "a measured one from the Crystallography Open Database"}, "ground_state": {"method": "r²SCAN", "program": "our DFT code", "energy_above_hull_meV_per_atom": 0, "magnetic_order": "none"}, "notes_on_the_results": {"notes": ["VASP then relaxed the perfect cell and two of the defect's structures in DD-RSH-CAM, on the same lattice. The perfect cell's atoms moved by up to 0.05 Å, which gained 0.13 eV, and the defect's structures were given the same moves beforehand. The valence-band top is the perfect cell's highest level, moved by r²SCAN's step from its k-point to the true top. The gap of 5.73 eV is DD-RSH-CAM's by our DFT code on r²SCAN's structure, plus the 0.06 eV by which relaxing widened it at the cell's k-point. DD-RSH-CAM's share of exact exchange falls from 100% at short range to 26% at long range, which is the inverse of the crystal's electronic permittivity, and is half way between at 0.3 Å.", "The study in r²SCAN has these doubts. No charge more negative than +1 was calculated. The defect may rearrange again to take more carriers, so which of those are stable isn't known. The hybrid started only from its structures, so a level beside a charge of 0 isn't settled here either.", "With r²SCAN, VASP also relaxed the states that are stable or nearly so in a larger supercell, of 160 atoms whose images lie 12.2 Å apart, and corrected them likewise. That changed their energies by −0.11 eV at +3 and −0.02 eV at +1. DD-RSH-CAM wasn't run in that cell, and its energies at those charges are given the same changes.", "As the Fermi level rises through the gap, the defect's charge seems to go from +3 to +1, then 0. (+3/+1) isn't settled: at a charge of +2, no state was found that holds its electron, but with a calculated band mass of 0.26 free-electron masses that would be bound too tightly for a hydrogen-like model. Whatever that state's energy, the charges +3 and +1 cross 5.22 eV above the valence-band top and 0.51 eV below the conduction-band bottom. The charge of +1 may not be stable at all, since the state at a charge of +2 may lie lower. (+1/0) is shallow: no supercell had that charge, and a hydrogen-like model with a calculated band mass of 0.26 free-electron masses binds it by roughly 0.03 eV. No negative state was found to be stable in the gap.", "Counting from the valence-band top, the study from r²SCAN's energies, in HSE06's gap of 4.2 eV, has (+3/+1) unsettled at 3.82 eV; (+1/0) shallow, about 0.03 eV from the conduction-band bottom by a hydrogen-like model. Not all of that study's levels are settled.", "At a charge of +3, it has 4 O at 1.49 Å. At a charge of +1, it has 3 O at 1.45 to 1.54 Å.", "The defect's own relaxation in DD-RSH-CAM gained 0.26 eV at +3 and 0.18 eV at +1.", "No run was made at a charge of 0, so a deeper state there isn't ruled out. No run was made at a negative charge, since the search stops where PBEsol shows no level of the defect's own for more electrons, so such a state isn't ruled out.", "This defect has settled charges or levels only in r²SCAN, so no other functional confirms them.", "Across a series of dopants between the atoms in this crystal, r²SCAN, HSE06 and DD-RSH-CAM mostly agree on the trend of the levels that all three give as values. Among 9 dopants, 30 pairs of those levels have the same charges and lie at least 5% of the gap apart in some functional, and all three put 28 of these pairs in the same order. That leaves out any level that one of them doesn't settle, on which they may agree less. On whether a dopant can turn positive, negative, both or neither anywhere in the gap, they agree for 9 of the 9 whose stable charges all three give."]}, "run_times": {"this_property": ["Our DFT code, r²SCAN DFPT permittivity and Born charges with their ground state (10 atoms, 96 k-points, further k-points of its own for the field's response): 20 s on 4 vCPUs (AMD EPYC 9R45).", "Our DFT code, RPA@r²SCAN dielectric matrix at one q-point with its ground state (10 atoms, 6 k-points, 943 empty bands, 150 eV screening cutoff): 6 s on 16 vCPUs (AMD EPYC).", "Our DFT code, DD-RSH-CAM single point (10 atoms, 72 k-points): 25 s on 16 vCPUs (AMD EPYC).", "Our DFT code, DD-RSH-CAM's screened stand-in single point with band energies (10 atoms, 72 k-points, bands at 5 k-points): 52 s on 16 vCPUs (AMD EPYC).", "Our DFT code, r²SCAN single point (10 atoms, 96 k-points): 14 s on 4 vCPUs (Intel Xeon).", "Our DFT code, HSE06 single point with band energies (10 atoms, 72 k-points, bands at 5 k-points): 32 s on 16 vCPUs (Intel Xeon).", "Our DFT code, r²SCAN single point with band energies (10 atoms, 200 k-points, bands at 4 k-points): 5 s on 4 vCPUs (Intel Xeon).", "Our DFT code, r²SCAN DFPT Γ-point phonons, permittivity and Born charges with their ground state (10 atoms, 96 k-points, further k-points of its own for the field's response): 20 s on 16 vCPUs (Intel Xeon).", "pydefect, finite-size charge corrections, 27 runs: 1 to 3 s each on 4 vCPUs (AMD EPYC), summing to 56 s.", "Its runs, timed or not, include those on the perfect crystal, and the semilocal search for the defect's structures."]}}